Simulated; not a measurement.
{"formula": "Dy6Zn23", "space_group": "Fm-3m", "property": "relaxed structure and formation energy", "method": {"name": "r²SCAN", "program": "our DFT code", "known_error": "On compounds of trivalent lanthanides with 4f in the core in our tests, it missed measured volumes by 1.5% and five formation enthalpies by 0.1 eV per atom on average. Its competing phases and elements may have used any of our builds. Put on one zero, their energies agreed within 0.13 meV per atom in nine of ten, but about one magnetic run in fifty ended in another state."}, "notes": ["A learned potential took the relaxation's first steps, and DFT finished it. No distortion of lower symmetry was looked for, except any that an order of spins or orbitals brings, so the crystal may be unstable against one.", "The hull is built from a list of measured and predicted phases of these elements, in the same method. Most of those were relaxed by a learned potential and then loosely by DFT, which in a few left the potential's cell as it was.", "The states at the Fermi level are averaged over about 0.1 eV.", "A label such as Zn1 counts that element's sites, in the structure's order.", "The formation energy is relative to hcp Dy (taken without spin, though weak 5d moments would lower that metal by about 20 meV per atom in r²SCAN with 4f frozen) and hcp Zn.", "Our list of phases has no other structure of this formula, so none was compared.", "Dy is calculated as trivalent, with its 4f electrons held in the core, so their moment and levels are left out. Its PAW file is pslibrary's, regenerated with an added f projector that was set by agreement with VASP.", "Holding 4f in the core leaves false steps in formation energy from one lanthanide to the next. The energy above the hull mostly cancels these steps. A frozen 4f shell overstates the lanthanides' contraction."], "values": {"formation_energy_eV_per_atom": -0.361, "energy_above_hull_meV_per_atom": 18, "band_gap_eV": 0.0, "states_at_fermi_level_per_eV_per_atom": 0.31, "unenhanced_sommerfeld_coefficient_mJ_per_K2_per_mol_of_atoms": 0.74, "density_g_per_cm3": 8.37, "volume_Å3_per_atom": 16.96, "magnetic_order_without_4f_moments": "none", "dimensions_of_bonding": 3, "is_polar": false, "nearest_neighbours_Å": {"Zn–Zn": 2.56, "Dy–Zn": 3.04}, "neighbours": {"Dy": "12 Zn (4 at 3.04, 4 at 3.08 and 4 at 3.18 Å) and 4 Dy at 3.68 Å [1 more Zn at 3.66 Å]", "Zn1": "8 Zn at 2.68 Å [cube]", "Zn2": "8 Zn (4 at 2.56 and 4 at 2.72 Å) and 4 Dy at 3.18 Å [icosahedron]", "Zn3": "10 Zn (7 at 2.68 to 2.72 and 3 at 3.09 Å) and 3 Dy at 3.04 Å", "Zn4": "9 Zn (3 at 2.56, 3 at 2.70 and 3 at 2.76 Å) and 3 Dy at 3.08 Å [icosahedron]"}, "lowest_mixture_of_other_formulas": [{"formula": "Dy3Zn11", "space_group": "Immm", "share_of_atoms": 0.845, "formation_energy_eV_per_atom": -0.386, "structure_is_from": "the Materials Project"}, {"formula": "DyZn5", "space_group": "P6/mmm", "share_of_atoms": 0.155, "formation_energy_eV_per_atom": -0.346, "structure_is_from": "the Materials Project"}], "energy_above_that_mixture_meV_per_atom": 18}, "structure": {"cell": {"a": 12.531}, "sites": [["Dy", "24e", 0.2921, 0, 0], ["Zn", "4a", 0, 0, 0], ["Zn", "24d", 0, 0.25, 0.25], ["Zn", "32f", 0.1234, 0.1234, 0.1234], ["Zn", "32f", 0.3278, 0.3278, 0.3278]], "relaxed_in": "r²SCAN", "before_relaxation": {"source": "a calculated one from the Materials Project", "space_group": "Fm-3m", "cell": {"a": 12.543}, "sites": [["Dy", "24e", 0.2921, 0, 0], ["Zn", "4a", 0, 0, 0], ["Zn", "24d", 0, 0.25, 0.25], ["Zn", "32f", 0.1232, 0.1232, 0.1232], ["Zn", "32f", 0.3277, 0.3277, 0.3277]]}}, "notes_on_the_results": {"notes": ["The relaxed crystal is itself among the listed phases, one from the Materials Project, and the Materials Project or the COD lists a sample in its space group.", "No lower state came from starting with parallel spins."]}, "run_times": {"relaxation_and_ground_state": ["The learned potential PET-OMat, first guess at the structure, which DFT may not use (29 atoms): 7 s on 4 vCPUs (AMD EPYC).", "Our DFT code, r²SCAN single point, 4 runs (29 atoms): from 14 s (4×4×4 k-mesh, light settings) to 28 s (4×4×4 k-mesh, spin-polarised, light settings) on 4 vCPUs (AMD EPYC), summing to 95 s.", "Our DFT code, r²SCAN single point (29 atoms, 6×6×6 k-mesh): 9 s on 16 vCPUs (AMD EPYC).", "Our DFT code, r²SCAN relaxation (29 atoms, 5×5×5 k-mesh, 5 steps): 16 s on 16 vCPUs (AMD EPYC).", "Our DFT code, r²SCAN single point with band energies (29 atoms, 5×5×5 k-mesh, bands at 32 k-points): 17 s on 16 vCPUs (AMD EPYC).", "Together these used 18 vCPU-minutes."]}}